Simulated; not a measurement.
{"formula": "CoF2", "space_group": "P4_2/mnm", "property": "relaxed structure and ground state", "method": {"name": "optB88-vdW", "program": "VASP 6.6.1", "in_general": "The crystal is relaxed with density functional theory in VASP, a plane-wave PAW code, using optB88-vdW, a nonlocal van der Waals functional, with spin. DFT starts from a learned potential's guess (PET-MAD or PET-OMat) where that lies near the starting structure, and from the starting structure too where the guess goes far. A few collinear magnetic orders are tried wherever a moment survives, and the relaxation keeps the starting symmetry unless such an order lowers it. All this is at 0 K, for perfectly ordered crystals, without zero-point energy, spin–orbit coupling or a Hubbard U. VASP gives the energies, forces and stresses, and our own optimiser moves the atoms and the cell, with the stress corrected for the finite cutoff.", "caveats": ["This functional's exchange is a GGA's, which makes a magnetic insulator's gap far too narrow, or closes it. In our test rev-vdW-DF2 gave NiCl₂ 1.0 eV, where HSE06 gave 4.2."]}, "notes": ["This functional's exchange is a GGA's, which makes a magnetic insulator's gap far too narrow, or closes it. In our test rev-vdW-DF2 gave NiCl₂ 1.0 eV, where HSE06 gave 4.2."], "values": {"volume_Å3_per_atom": 11.75, "density_g_per_cm3": 4.57, "formation_energy_eV_per_atom": -1.906, "band_gap_eV": 0.52, "least_direct_gap_eV": 0.63, "magnetic_order": "antiferromagnetic", "net_spin_moment_μB_per_formula_unit": 0.0, "largest_atomic_spin_moment_μB": 2.51}, "structure": {"cell": {"a": 4.687, "c": 3.209}, "sites": [["Co", "2a", 0, 0, 0], ["F", "4f", 0.3029, 0.3029, 0]], "relaxed_in": "optB88-vdW", "starting_structure": "a measured one from the Crystallography Open Database", "before_relaxation": {"space_group": "P4_2/mnm", "cell": {"a": 4.696, "c": 3.179}, "sites": [["Co", "2a", 0, 0, 0], ["F", "4f", 0.3034, 0.3034, 0]]}}, "measured": ["Measured at 293 K: a = 4.696 Å and c = 3.179 Å (O'Toole and Streltsov, Acta Crystallographica B, 2001; COD 2103614). The relaxed volume is 0.6% larger. In the measured cell, the relaxed fractional coordinates put every atom within 0.01 Å of its measured place."], "notes_on_the_results": {"notes": ["Relaxed CoF₂: space group P4_2/mnm, 6 atoms in the primitive cell, 11.75 Å³ per atom, 4.57 g/cm³", "Neighbours: Co has 6 F (2 at 2.01 and 4 at 2.07 Å) [CoF₆ octahedron, angles 78 to 102°]. F has 3 Co (1 at 2.01 and 2 at 2.07 Å). The shortest Co–Co distance is 3.21 Å.", "Formation energy: −1.906 eV per atom, from ferromagnetic hcp Co (space group P6_3/mmc) and F₂ molecules.", "Magnetism: antiferromagnetic, with no net moment. Spins are parallel out to 3.21 Å, and opposed in all of the Co–Co pairs at 3.68 Å and in none at 4.69 Å. The spins form alternating (100) layers, 2.3 Å apart. The moments within atomic spheres, whose radii are about 0.4 of each atom's shortest bond and so grow with it, are Co ±2.51 μB.", "This is the lowest state found from 12 collinear starts. On the structure relaxed from parallel spins, rougher runs with fewer k-points give the states these energies in meV per Co, by the share of Co–Co pairs that are opposed: this order (none at 3.24 Å, all at 3.67 Å and none at 4.67 Å), −18.8; half at 3.24 Å, 3/4 at 3.67 Å and none at 4.67 Å, −17.5; all at 3.24 Å, half at 3.67 Å and 1/4 at 4.67 Å, −16.9; all at 3.24 Å, half at 3.67 Å and 3/4 at 4.67 Å, −16.8; parallel, 0. With each relaxed and with the full k-points, this state lies 20 meV per Co below parallel spins. The list leaves out further states, from −16.3 up.", "Band gap (optB88-vdW): 0.52 eV, indirect, from M to A. The least direct gap is 0.63 eV, at a point near k = (0.23, 0.23, 0.5). Here k is in the reciprocal axes of the conventional cell."]}, "run_times": {"this_calculation": ["VASP, optB88-vdW single point, 14 runs: from 14 s (6 atoms, 175 k-points, light settings) to 2.4 min (12 atoms, 192 k-points, spin-polarised) on 16 vCPUs, summing to 13 min.", "VASP, optB88-vdW single point, 4 runs (24 atoms, 32 k-points, spin-polarised, light settings): 2.8 to 4.1 min each on 32 vCPUs, summing to 15 min.", "The learned potential PET-OMat, finite-difference Hessian to precondition DFT's relaxation, 3 runs: from 13 s to 15 s (both of those: 6 atoms) on 4 vCPUs (AMD EPYC), summing to 41 s.", "VASP, optB88-vdW relaxation, 3 runs (spin-polarised): from 74 s (6 atoms, 384 k-points, 3 steps) to 4.3 min (6 atoms, 128 k-points, 4 steps) on 16 vCPUs, summing to 8.7 min.", "VASP, optB88-vdW single point with band energies (6 atoms, 384 k-points, bands at 327 k-points, spin-polarised): 89 s on 16 vCPUs (AMD EPYC).", "Together these used 14 vCPU-hours."]}}